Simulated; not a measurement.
{"property": "capture of carriers at a defect's level", "host": "crystalline InGaZnO₄, with Ga and Zn ordered in rows", "formula": "InGaZnO4", "space_group": "P2/m", "defect": "W on a site of Ga", "symbol": "W_Ga", "level": "(+3/+2)", "series": ["Capture at the levels of W_Ga in crystalline InGaZnO₄, with Ga and Zn ordered in rows", "Capture at the (+3/+2) level of W_Ga in crystalline InGaZnO₄, with Ga and Zn ordered in rows, alone and with a neighbouring defect", "Capture at the (+3/+2) level of defects on a site of Ga in crystalline InGaZnO₄, with Ga and Zn ordered in rows", "Capture at the (+3/+2) level of W on a cation's site, in several hosts"], "method": "Every value is calculated by DFT, and not measured, in our plane-wave PAW DFT code. Each is under its method's name: the screened hybrid HSE06; DD-r²SCAN, which is r²SCAN with a share of 1/ε∞ = 0.247 of unscreened exact exchange; the middle-range hybrid HISS; or plain r²SCAN, whose gap is too narrow. The cell has 168 sites, on r²SCAN's lattice, with one mean-value k-point and smooth cutoffs centred on 510 eV (HSE06 and HISS) and 540 eV (DD-r²SCAN and r²SCAN). Each charge's start came from a search of many sites, shapes and spins in r²SCAN and HSE06. HSE06 relaxed those starts. To find two states that a downhill path joins, one charge's structure is then given the other charge and relaxed. Each method relaxed both states at those spins, and followed each along the line through the minima, with closed shells kept unpolarised. Lower electronic states were searched for at both minima's structures, and not at the other points. The points take a looser SCF tolerance than the default, which moved a test's energy by under 0.2 meV. Where the carrier leaves its orbital on the defect, the difference of the two curves is extended as a straight line. Levels have Kumagai and Oba's correction (Phys. Rev. B 89, 195205), and count from that method's own band edges. The ions beyond the cell are added, as a second vibration that a point charge displaces, to the relaxation energies, Huang–Rhys factors, light, barriers and cross-sections. Cross-sections follow Alkauskas, Yan and Van de Walle (Phys. Rev. B 90, 075202), on each method's anharmonic curves. All take HSE06's electron–phonon coupling with the bands within 26 meV of the edge, uncorrected for the cell's charge, and a point charge's Sommerfeld factor at HSE06's harmonic mean mass. That analysis is by our own code. There is no spin–orbit coupling, dispersion term, vibrational entropy or narrowing of the gap by vibrations.", "lab_check": {"result": "This kind missed most of the marks that were set before it was compared with measurements. Only its levels passed. The figures are HSE06's, mostly for Si, Ge and GaN, and no gate oxide or silicon nitride was checked.", "levels": "Passed in HSE06 and DD-r²SCAN, and missed in the other two. 55 of 57 were found, and missed by 0.13 eV on average (10% of the gap), and by up to 0.67. DD-r²SCAN's missed by 0.13, HISS's by 0.18 and r²SCAN's by 0.28. Differences within a host missed by 0.14 eV, which is 90% of their mean size, though those over 0.2 eV had the right sign in 93% of pairs. The only three in oxides (Ga₂O₃ and ZnO) were all about 0.4 eV too shallow (34 to 71% of their depth). HSE06's gaps of GaN and AlN are 8% too narrow, and the other hybrids' 5 to 16% too wide. Oxides' gaps may be further off.", "relaxation_energies": "Missed. 20 were too large by 0.17 eV on average (53% of the measured mean), as an offset and not a factor, and the other hybrids' were larger still. In GaN about 0.07 eV of that comes from how the measured ones are defined. Changes within a host were good to 28%, and those over 0.1 eV had the right sign in 96% of pairs. Ten phonon energies were 37% too low, largely as they leave out the ions beyond the cell.", "light": "Missed. All 16 energies were too low, by 0.45 eV on average (17%; DD-r²SCAN's missed by 12% and HISS's by 11%) and by up to 1.3 in ZnO, though changes over 0.2 eV within a host all had the right sign. Ten widths in GaN were within 11% on average, but their order was unreliable.", "cross_sections": "Missed badly. 30 of 44 got a value. The 16 that release under three times their relaxation energy were off by a median factor of 10, and by up to 10⁵. The other 14 were off by a median factor of about 6,000, and by up to 10¹⁰ or more, nearly all too low, as were all 7 at attractive centres.", "barriers": "Missed. The cross-sections' own had a value for only 11, which missed by 0.02 eV on average, or as much as their size. Of the 16 classical barriers on the curves, 8 were under 0.1 eV, and the rest were 0.12 to 2.3 eV. So a high barrier or a small cross-section here doesn't show that the real capture is slow."}, "known_error": "A random sample, of 69 levels of 25 defects, was repeated in HSE06 in a cell about twice as large, at one k-point. In gaps over 2 eV the levels moved by 0.3% of the gap on average, the relaxation energies by 1.5% of their mean and the barriers by 5% of theirs. In narrower gaps those were 1.3%, 7% and 27%, the last mostly in a few cases. Cross-sections typically moved under twofold, but at worst by over 10⁵ (in Ge). By the later, fuller set of those repeats, about one in nine distances between the minima, and one in seven Huang–Rhys factors, moved by 10% or more. Searching 26 crossings in all coordinates changed their barriers by about 20% of their mean, and lowered 5 by over 0.1 eV. In a small cell, VASP's HSE06 repeated 172 sums of the two relaxation energies to 0.3% of their mean in the wider gaps, and to 0.5% in the narrower. In one more it ended in another electronic state, and was 55% higher. A barrier that rests on an extended curve is rough. Searching 47 defects again, with three times the random moves, found a state that was over 0.1 eV lower at 5 of their 154 stable charges (3%), all in oxides.", "definitions": "Q is the mass-weighted distance along the straight line from the higher charge's minimum (x = 0) to the lower's (x = 1). A charge's relaxation energy is its energy at the other's structure above its own minimum. Its phonon energy is from the cell's curvature along Q about that minimum, and its Huang–Rhys factor counts the phonons in its relaxation. A barrier on the curves is the least classical energy at which the two states meet, with the carrier at its band's edge. Tunnelling or a crossing off the line can make a real activation energy far lower, and a repulsive centre's field adds to it. Marcus's is (released − λ)²/4λ, for the mean relaxation energy λ, where the two are within twofold. A capture is inverted if it releases more than the final charge's relaxation energy. Light's energies are vertical ones, between the level and that band's edge. They're given where they lie in the gap and both charges keep the carrier on the defect, and don't show that it glows. A width is at half height, for a Gaussian. It takes one vibration along the line for all those in the cell, and so is narrower than they would give wherever soft and stiff ones both take part. A cross-section is for direct capture by many phonons alone, into one final structure, and is the coefficient over √(3kT/m), with the density-of-states mass. It leaves out capture through excited or hydrogen-like states, other vibrations, Auger capture and light, so a real one can be far larger. The carrier is taken to be in its band, though many oxides trap holes by themselves. A host's atom between the sites, with an empty site beside it, has sometimes just swung aside by about 1 Å, with its bonds whole. A small v is a vacancy.", "band_gap_eV": {"HSE06": 3.02, "DD-r²SCAN": 4.08, "HISS": 4.04, "r²SCAN": 1.79}, "level_above_valence_band_eV": {"HSE06": 2.24, "DD-r²SCAN": 2.66, "HISS": 2.58, "r²SCAN": 1.46}, "distance_between_the_minima_u½Å": {"HSE06": 2.42, "DD-r²SCAN": 2.42, "HISS": 2.42, "r²SCAN": 2.35}, "longest_move_of_an_atom_Å": {"HSE06": 0.08, "DD-r²SCAN": 0.08, "HISS": 0.08, "r²SCAN": 0.09}, "part_of_each_relaxation_energy_from_ions_beyond_the_cell_eV": 0.26, "states": [{"charge": 3, "net_spin_μB": 0, "structure_in_HSE06": "One W lies on a 5-fold site of Ga, with 5 O at 1.77 to 2.11 Å.", "relaxation_energy_eV": {"HSE06": 1.07, "DD-r²SCAN": 1.13, "HISS": 1.17, "r²SCAN": 0.95}, "phonon_energy_meV": {"HSE06": 35, "DD-r²SCAN": 36, "HISS": 37, "r²SCAN": 34}, "Huang_Rhys_factor": {"HSE06": 27.0, "DD-r²SCAN": 28.0, "HISS": 28.0, "r²SCAN": 24.0}}, {"charge": 2, "net_spin_μB": 1, "structure_in_HSE06": "One W lies on a 5-fold site of Ga, with 5 O at 1.77 to 2.11 Å.", "relaxation_is_a_rough_one_from_an_extended_curve_in": "HSE06 and r²SCAN", "relaxation_energy_eV": {"HSE06": 1.08, "DD-r²SCAN": 1.15, "HISS": 1.2, "r²SCAN": 0.85}, "phonon_energy_meV": {"HSE06": 34, "DD-r²SCAN": 35, "HISS": 36, "r²SCAN": 32}, "Huang_Rhys_factor": {"HSE06": 28.0, "DD-r²SCAN": 29.0, "HISS": 30.0, "r²SCAN": 22.0}}], "electron_capture": {"reaction": "W_Ga(+3) + e⁻ → W_Ga(+2)", "centre": "attractive", "energy_released_eV": {"HSE06": 0.78, "DD-r²SCAN": 1.42, "HISS": 1.46, "r²SCAN": 0.34}, "barrier_rests_on_an_extended_curve_in": "HSE06, DD-r²SCAN, HISS and r²SCAN", "barrier_on_the_curves_eV": {"HSE06": 0.02, "DD-r²SCAN": 0.02, "HISS": 0.01, "r²SCAN": 0.09}, "Marcus's_barrier_eV": {"HSE06": 0.02, "DD-r²SCAN": 0.02, "HISS": 0.02, "r²SCAN": 0.09}, "emitted_light_eV": {"DD-r²SCAN": 0.27, "HISS": 0.26}, "absorbed_light_that_frees_the_carrier_eV": {"HSE06": 1.84, "DD-r²SCAN": 2.55, "HISS": 2.64, "r²SCAN": 1.29}, "doubts_on_the_cross_section": "The coupling along the line is very weak, as it is where symmetry forbids it, so other vibrations, or a band just past the edge, may carry the capture. An attractive centre often captures much faster through its hydrogen-like states.", "direct_multiphonon_cross_section_at_300_K_cm²": {"HSE06": 5e-16, "DD-r²SCAN": 8.3e-16, "HISS": 8.4e-16, "r²SCAN": 4.5e-17}, "its_range_among_the_hybrids_in_decades": 0.2, "in_HSE06": {"coupling_eV_per_u½Å": 0.0029, "coupling_taken_at": "W_Ga(+2)", "Sommerfeld_factor_at_300_K": 21.0, "coefficient_at_300_K_cm³_per_s": 1.2e-08, "cross_section_cm²": {"150 K": 9.6e-16, "450 K": 3.3e-16}, "its_activation_energy_near_300_K_eV": -0.02}}, "hole_capture": {"reaction": "W_Ga(+2) + h⁺ → W_Ga(+3)", "centre": "repulsive", "energy_released_eV": {"HSE06": 2.24, "DD-r²SCAN": 2.66, "HISS": 2.58, "r²SCAN": 1.46}, "barrier_on_the_curves_eV": {"r²SCAN": 0.07}, "Marcus's_barrier_eV": {"HSE06": 0.32, "DD-r²SCAN": 0.51, "HISS": 0.41, "r²SCAN": 0.08}, "emitted_light_eV": {"HSE06": 1.18, "DD-r²SCAN": 1.54, "HISS": 1.41, "r²SCAN": 0.5}, "its_width_at_0_K_eV": {"HSE06": 0.49, "DD-r²SCAN": 0.51, "HISS": 0.52}, "absorbed_light_that_frees_the_carrier_eV": {"DD-r²SCAN": 3.82, "HISS": 3.78}, "doubts_on_the_cross_section": "A point charge overstates the repulsion of so heavy or weakly screened a carrier.", "direct_multiphonon_cross_section_at_300_K_cm²": {"HSE06": "under 1e-24", "DD-r²SCAN": "under 1e-24", "HISS": "under 1e-24", "r²SCAN": 4.5e-24}, "in_HSE06": {"coupling_eV_per_u½Å": 0.0046, "coupling_taken_at": "W_Ga(+2)", "Sommerfeld_factor_at_300_K": 1.3e-06}}, "agreement_between_methods": {"the_level_lies": {"in the gap's upper half": "HSE06, DD-r²SCAN, HISS and r²SCAN"}, "the_lower_barrier_on_the_curves_is": {"the electron's": "HSE06, DD-r²SCAN and HISS", "neither, within 0.05 eV or both too high": "r²SCAN"}, "the_electron's_capture_is": {"not inverted": "HSE06 and r²SCAN", "inverted": "DD-r²SCAN and HISS"}, "the_hole's_capture_is": {"inverted": "HSE06, DD-r²SCAN, HISS and r²SCAN"}, "range_of_λ_among_the_hybrids_as_percent_of_its_mean": 10}, "atoms_in_HSE06": {"orbital_that_takes_the_carrier": "By Löwdin's projections at x = 0.5 and one k-point, which can make like atoms differ, it has 64% on W1 (mostly d), 8% on O2 (mostly p), 7% on O4 (mostly p) and 7% on O3 (mostly p), and 1% on the half of the atoms that is furthest from the defect.", "bonds_and_near_distances_that_change_most_Å_from_+3_to_+2": ["In2–O4 2.373 → 2.250", "O4–W1 1.823 → 1.941", "O4–In1 2.355 → 2.245", "O4–In3 2.476 → 2.383", "Zn2–O3 2.174 → 2.086", "Zn1–O2 2.170 → 2.083"], "columns": "atom | place at x = 0, in Å from the defect's middle | move to x = 1, in Å | moments at x = 0 and 1, in μB | Bader charges likewise", "nearest_atoms": ["W1 | 0.00 0.00 0.00 | 0.07 0.03 -0.04 | 0.00 0.74 | 3.11 2.77", "O1 | 1.53 0.89 -0.10 | 0.06 0.04 0.03 | 0.00 -0.01 | -1.14 -1.17", "O2 | -1.54 0.94 -0.19 | -0.04 0.01 -0.03 | 0.00 0.06 | -1.18 -1.26", "O3 | 0.04 -1.80 -0.18 | -0.01 -0.05 -0.02 | 0.00 0.05 | -1.19 -1.25", "O4 | -0.06 -0.04 1.82 | -0.01 -0.01 0.07 | 0.00 0.05 | -1.20 -1.28", "O5 | 0.07 0.04 -2.11 | 0.01 0.00 -0.04 | 0.00 0.02 | -1.33 -1.33", "Zn1 | -3.45 -0.07 0.04 | 0.05 0.02 0.00 | 0.00 0.00 | 1.36 1.36", "Zn2 | -1.78 -2.96 0.05 | 0.04 0.04 0.00 | 0.00 0.00 | 1.36 1.36", "In1 | -1.73 0.98 3.14 | 0.03 -0.02 -0.06 | 0.00 0.01 | 1.99 1.99", "In2 | -0.02 -2.00 3.15 | 0.00 0.04 -0.07 | 0.00 0.01 | 1.99 1.99", "In3 | 1.74 1.01 3.16 | -0.04 -0.03 -0.05 | 0.00 0.00 | 1.98 1.98"]}, "curves_in_HSE06": {"columns": "x | Q in u½Å | the cell's energy in eV above its own minimum, of W_Ga(+3) | of W_Ga(+2). Brackets mark a point that the curve leaves out, as one charge's electrons are changing their state there or before it, and a dash one that wasn't obtained.", "points": ["-1.65 | -3.99 | 2.614 | –", "-1.23 | -2.98 | 1.412 | –", "-0.82 | -1.99 | 0.611 | –", "-0.41 | -0.99 | 0.147 | (0.931)", "0.00 | 0.00 | 0.000 | (0.742)", "0.25 | 0.61 | 0.053 | 0.461", "0.50 | 1.21 | 0.208 | 0.205", "0.75 | 1.82 | 0.460 | 0.051", "1.00 | 2.42 | 0.806 | 0.000", "1.41 | 3.42 | 1.573 | 0.138", "1.86 | 4.52 | 2.671 | 0.597", "2.33 | 5.64 | 4.058 | 1.398", "2.81 | 6.82 | (5.733) | 2.600"]}, "host_crystal": {"primitive_cell_Å": ["6.6346 0.0248 0.0275", "-1.6479 2.8543 0.0000", "1.6985 0.9806 8.6074"], "supercell_matrix": [[-2, -3, 1], [0, 3, -1], [-1, -3, -1]], "nearest_image_Å": 13.2, "means_over_directions_in_r²SCAN": {"optical_permittivity": 4.05, "static_permittivity": 11.9, "mean_longitudinal_optical_phonon_meV": 70}, "masses_of_one_band_and_valley_in_HSE06": {"electron": {"density_of_states": 0.25, "harmonic_mean": 0.25}, "hole": {"density_of_states": 2.1, "harmonic_mean": 1.7}}}, "run_times": ["HSE06 relaxation and search for lower electronic states in our DFT code, 3 runs (168 atoms): 21 to 63 s each on one H200.", "HSE06 in our DFT code: both charges' relaxations, the points of both curves, and the searches for lower electronic states (168 atoms): 198 s on one H200.", "HSE06 relaxation of the perfect supercell, and band edges in the primitive cell, in our DFT code (168 atoms): 20 s on one H200.", "HSE06 electron–phonon couplings with the band edges in our DFT code (168 atoms): 160 s on one H200.", "DD-r²SCAN in our DFT code: both charges' relaxations, the points of both curves, and the searches for lower electronic states (168 atoms): 317 s on one H200.", "DD-r²SCAN relaxation of the perfect supercell, and band edges in the primitive cell, in our DFT code (168 atoms): 27 s on one H200.", "HISS in our DFT code: both charges' relaxations, the points of both curves, and the searches for lower electronic states (168 atoms): 310 s on one H200.", "HISS relaxation of the perfect supercell, and band edges in the primitive cell, in our DFT code (168 atoms): 41 s on one H200.", "r²SCAN in our DFT code: both charges' relaxations, the points of both curves, and the searches for lower electronic states (168 atoms): 960 s on 32 vCPUs (AMD EPYC).", "r²SCAN relaxation of the perfect supercell, and band edges in the primitive cell, in our DFT code (168 atoms): 18 s on 32 vCPUs (AMD EPYC)."]}